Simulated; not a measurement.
{"formula": "SnO2", "space_group": "Pbcn", "property": "infrared spectrum", "method": {"name": "r²SCAN, from the harmonic vibrations at Γ and the Born charges", "program": "dft", "known_error": "In our tests of r²SCAN on 200 measured infrared and Raman lines of 41 crystals, half of the frequencies were within 1.6% and nine in ten within 7%, soft ones worst, but no intensity was compared with a measurement."}, "notes": ["By symmetry, the optical modes are 13Ag + 14B1g + 13B2g + 14B3g, seen in Raman spectra alone; 13B1u + 12B2u + 13B3u, seen in infrared spectra alone; and 13Au, seen in neither.", "Only a few kinds of bond are examined in naming a mode's motion, so it may also stretch others.", "The lines are at their harmonic, transverse frequencies. Stability away from Γ wasn't calculated. Intensities are areas, averaged over directions and for a mole of the formula as it's written. A relative one has the largest as 100, and is null where symmetry forbids the line. Brackets give the direction of the field that is absorbed. Only the main shares of the kinetic energy are given.", "The values leave out spin–orbit coupling.", "The remaining notes are on the crystal's structure and ground state.", "A real form can lie above another if it is made at high pressure or temperature. DFT can also misrank two forms, as r²SCAN puts rutile above anatase, and hcp Co above bcc.", "The gap of an oxide of Zn, Cd, In or tetravalent Sn in r²SCAN is often half the real one."], "caution": "Some of these results are doubtful; see the notes after them.", "values": {"infrared_active_lines": 38, "strongest_line_cm-1": 544, "its_intensity_km_per_mol": 446, "total_intensity_km_per_mol": 2258, "highest_polar_longitudinal_frequency_cm-1": 745, "lines": [{"frequency_cm-1": 71, "symmetry": "B1u (∥ c)", "relative_intensity": 0, "raman_active": false, "kinetic_energy": "Sn 83%, O 17%"}, {"frequency_cm-1": 74, "symmetry": "Ag", "relative_intensity": null, "raman_active": true, "kinetic_energy": "Sn 82%, O 18%"}, {"frequency_cm-1": 80, "symmetry": "Au", "relative_intensity": null, "raman_active": false, "kinetic_energy": "Sn 83%, O 17%"}, {"frequency_cm-1": 84, "symmetry": "B1g", "relative_intensity": null, "raman_active": true, "kinetic_energy": "Sn 83%, O 17%"}, {"frequency_cm-1": 114, "symmetry": "B3g", "relative_intensity": null, "raman_active": true, "kinetic_energy": "Sn 89%"}, {"frequency_cm-1": 114, "symmetry": "B2u (∥ b)", "relative_intensity": 0, "raman_active": false, "kinetic_energy": "Sn 87%"}, {"frequency_cm-1": 129, "symmetry": "B2g", "relative_intensity": null, "raman_active": true, "kinetic_energy": "Sn 92%"}, {"frequency_cm-1": 133, "symmetry": "Ag", "relative_intensity": null, "raman_active": true, "kinetic_energy": "Sn 89%"}, {"frequency_cm-1": 139, "symmetry": "B3u (∥ a)", "relative_intensity": 0, "raman_active": false, "kinetic_energy": "Sn 93%"}, {"frequency_cm-1": 140, "symmetry": "B3g", "relative_intensity": null, "raman_active": true, "kinetic_energy": "Sn 56%, O 44%"}, {"frequency_cm-1": 143, "symmetry": "B1g", "relative_intensity": null, "raman_active": true, "kinetic_energy": "Sn 93%"}, {"frequency_cm-1": 156, "symmetry": "B2g", "relative_intensity": null, "raman_active": true, "kinetic_energy": "Sn 94%"}, {"frequency_cm-1": 156, "symmetry": "B3g", "relative_intensity": null, "raman_active": true, "kinetic_energy": "Sn 94%"}, {"frequency_cm-1": 157, "symmetry": "Au", "relative_intensity": null, "raman_active": false, "kinetic_energy": "Sn 93%"}, {"frequency_cm-1": 157, "symmetry": "B2u (∥ b)", "relative_intensity": 0, "raman_active": false, "kinetic_energy": "Sn 82%, O 18%"}, {"frequency_cm-1": 161, "symmetry": "B3u (∥ a)", "relative_intensity": 0, "raman_active": false, "kinetic_energy": "Sn 91%"}, {"frequency_cm-1": 163, "symmetry": "B1g", "relative_intensity": null, "raman_active": true, "kinetic_energy": "Sn 96%"}, {"frequency_cm-1": 166, "symmetry": "Ag", "relative_intensity": null, "raman_active": true, "kinetic_energy": "O 71%, Sn 29%"}, {"frequency_cm-1": 174, "symmetry": "B1u (∥ c)", "relative_intensity": 2, "raman_active": false, "kinetic_energy": "O 60%, Sn 40%"}, {"frequency_cm-1": 176, "symmetry": "B3g", "relative_intensity": null, "raman_active": true, "kinetic_energy": "O 72%, Sn 28%"}, {"frequency_cm-1": 182, "symmetry": "B1u (∥ c)", "relative_intensity": 2, "raman_active": false, "kinetic_energy": "Sn 60%, O 40%"}, {"frequency_cm-1": 193, "symmetry": "Ag", "relative_intensity": null, "raman_active": true, "kinetic_energy": "Sn 68%, O 32%"}, {"frequency_cm-1": 194, "symmetry": "B3g", "relative_intensity": null, "raman_active": true, "kinetic_energy": "O 70%, Sn 30%"}, {"frequency_cm-1": 202, "symmetry": "B1g", "relative_intensity": null, "raman_active": true, "kinetic_energy": "Sn 93%"}, {"frequency_cm-1": 202, "symmetry": "B3u (∥ a)", "relative_intensity": 0, "raman_active": false, "kinetic_energy": "Sn 92%"}, {"frequency_cm-1": 229, "symmetry": "B2u (∥ b)", "relative_intensity": 5, "raman_active": false, "kinetic_energy": "O 51%, Sn 49%"}, {"frequency_cm-1": 233, "symmetry": "B1u (∥ c)", "relative_intensity": 6, "raman_active": false, "kinetic_energy": "O 72%, Sn 28%"}, {"frequency_cm-1": 238, "symmetry": "B3u (∥ a)", "relative_intensity": 20, "raman_active": false, "kinetic_energy": "O 90%"}, {"frequency_cm-1": 239, "symmetry": "B2u (∥ b)", "relative_intensity": 8, "raman_active": false, "kinetic_energy": "O 79%, Sn 21%"}, {"frequency_cm-1": 243, "symmetry": "B2g", "relative_intensity": null, "raman_active": true, "kinetic_energy": "Sn 91%"}, {"frequency_cm-1": 243, "symmetry": "B1g", "relative_intensity": null, "raman_active": true, "kinetic_energy": "O 88%"}, {"frequency_cm-1": 250, "symmetry": "Au", "relative_intensity": null, "raman_active": false, "kinetic_energy": "Sn 81%, O 19%"}, {"frequency_cm-1": 255, "symmetry": "B3g", "relative_intensity": null, "raman_active": true, "kinetic_energy": "O 66%, Sn 34%"}, {"frequency_cm-1": 255, "symmetry": "Au", "relative_intensity": null, "raman_active": false, "kinetic_energy": "O 76%, Sn 24%"}, {"frequency_cm-1": 258, "symmetry": "B3u (∥ a)", "relative_intensity": 37, "raman_active": false, "kinetic_energy": "O 90%"}, {"frequency_cm-1": 259, "symmetry": "B2g", "relative_intensity": null, "raman_active": true, "kinetic_energy": "O 90%"}, {"frequency_cm-1": 260, "symmetry": "Ag", "relative_intensity": null, "raman_active": true, "kinetic_energy": "O 61%, Sn 39%"}, {"frequency_cm-1": 264, "symmetry": "B1u (∥ c)", "relative_intensity": 1, "raman_active": false, "kinetic_energy": "O 83%, Sn 17%"}, {"frequency_cm-1": 272, "symmetry": "Au", "relative_intensity": null, "raman_active": false, "kinetic_energy": "O 50%, Sn 50%"}, {"frequency_cm-1": 274, "symmetry": "B1g", "relative_intensity": null, "raman_active": true, "kinetic_energy": "O 80%, Sn 20%"}, {"frequency_cm-1": 278, "symmetry": "B3u (∥ a)", "relative_intensity": 1, "raman_active": false, "kinetic_energy": "Sn 95%"}, {"frequency_cm-1": 284, "symmetry": "B1u (∥ c)", "relative_intensity": 2, "raman_active": false, "kinetic_energy": "Sn 73%, O 27%"}, {"frequency_cm-1": 286, "symmetry": "B2u (∥ b)", "relative_intensity": 26, "raman_active": false, "kinetic_energy": "O 63%, Sn 37%"}, {"frequency_cm-1": 287, "symmetry": "Au", "relative_intensity": null, "raman_active": false, "kinetic_energy": "O 52%, Sn 48%"}, {"frequency_cm-1": 288, "symmetry": "Ag", "relative_intensity": null, "raman_active": true, "kinetic_energy": "O 53%, Sn 47%"}, {"frequency_cm-1": 292, "symmetry": "B3g", "relative_intensity": null, "raman_active": true, "kinetic_energy": "O 52%, Sn 48%"}, {"frequency_cm-1": 299, "symmetry": "B2u (∥ b)", "relative_intensity": 17, "raman_active": false, "kinetic_energy": "O 88%"}, {"frequency_cm-1": 300, "symmetry": "B1u (∥ c)", "relative_intensity": 6, "raman_active": false, "kinetic_energy": "Sn 81%, O 19%"}, {"frequency_cm-1": 301, "symmetry": "Ag", "relative_intensity": null, "raman_active": true, "kinetic_energy": "O 77%, Sn 23%"}, {"frequency_cm-1": 307, "symmetry": "B2g", "relative_intensity": null, "raman_active": true, "kinetic_energy": "Sn 76%, O 24%"}, {"frequency_cm-1": 317, "symmetry": "B1g", "relative_intensity": null, "raman_active": true, "kinetic_energy": "Sn 81%, O 19%"}, {"frequency_cm-1": 328, "symmetry": "B3u (∥ a)", "relative_intensity": 0, "raman_active": false, "kinetic_energy": "O 94%"}, {"frequency_cm-1": 332, "symmetry": "B3g", "relative_intensity": null, "raman_active": true, "kinetic_energy": "Sn 92%"}, {"frequency_cm-1": 339, "symmetry": "B2g", "relative_intensity": null, "raman_active": true, "kinetic_energy": "O 79%, Sn 21%"}, {"frequency_cm-1": 364, "symmetry": "B1g", "relative_intensity": null, "raman_active": true, "kinetic_energy": "O 99%"}, {"frequency_cm-1": 384, "symmetry": "Au", "relative_intensity": null, "raman_active": false, "kinetic_energy": "O 94%"}, {"frequency_cm-1": 392, "symmetry": "B2g", "relative_intensity": null, "raman_active": true, "kinetic_energy": "O 96%"}, {"frequency_cm-1": 437, "symmetry": "B1u (∥ c)", "relative_intensity": 89, "raman_active": false, "kinetic_energy": "O 86%", "motion": "stretches Sn–O"}, {"frequency_cm-1": 457, "symmetry": "Ag", "relative_intensity": null, "raman_active": true, "kinetic_energy": "O 100%", "motion": "stretches Sn–O"}, {"frequency_cm-1": 467, "symmetry": "B1g", "relative_intensity": null, "raman_active": true, "kinetic_energy": "O 99%", "motion": "stretches Sn–O"}, {"frequency_cm-1": 469, "symmetry": "B3u (∥ a)", "relative_intensity": 8, "raman_active": false, "kinetic_energy": "O 99%", "motion": "stretches Sn–O"}, {"frequency_cm-1": 478, "symmetry": "B2g", "relative_intensity": null, "raman_active": true, "kinetic_energy": "O 99%", "motion": "stretches Sn–O"}, {"frequency_cm-1": 479, "symmetry": "B3g", "relative_intensity": null, "raman_active": true, "kinetic_energy": "O 97%", "motion": "stretches Sn–O"}, {"frequency_cm-1": 481, "symmetry": "B2u (∥ b)", "relative_intensity": 8, "raman_active": false, "kinetic_energy": "O 99%", "motion": "stretches Sn–O"}, {"frequency_cm-1": 488, "symmetry": "B1u (∥ c)", "relative_intensity": 16, "raman_active": false, "kinetic_energy": "O 96%", "motion": "stretches Sn–O"}, {"frequency_cm-1": 491, "symmetry": "Au", "relative_intensity": null, "raman_active": false, "kinetic_energy": "O 99%", "motion": "stretches Sn–O"}, {"frequency_cm-1": 493, "symmetry": "B3g", "relative_intensity": null, "raman_active": true, "kinetic_energy": "O 99%", "motion": "stretches Sn–O"}, {"frequency_cm-1": 497, "symmetry": "B2u (∥ b)", "relative_intensity": 0, "raman_active": false, "kinetic_energy": "O 97%", "motion": "stretches Sn–O"}, {"frequency_cm-1": 511, "symmetry": "B1g", "relative_intensity": null, "raman_active": true, "kinetic_energy": "O 94%", "motion": "stretches Sn–O"}, {"frequency_cm-1": 516, "symmetry": "B1u (∥ c)", "relative_intensity": 13, "raman_active": false, "kinetic_energy": "O 96%", "motion": "stretches Sn–O"}, {"frequency_cm-1": 517, "symmetry": "B3u (∥ a)", "relative_intensity": 0, "raman_active": false, "kinetic_energy": "O 94%", "motion": "stretches Sn–O"}, {"frequency_cm-1": 517, "symmetry": "Ag", "relative_intensity": null, "raman_active": true, "kinetic_energy": "O 93%", "motion": "stretches Sn–O"}, {"frequency_cm-1": 521, "symmetry": "Au", "relative_intensity": null, "raman_active": false, "kinetic_energy": "O 99%", "motion": "stretches Sn–O"}, {"frequency_cm-1": 538, "symmetry": "Ag", "relative_intensity": null, "raman_active": true, "kinetic_energy": "O 96%", "motion": "stretches Sn–O"}, {"frequency_cm-1": 539, "symmetry": "B2g", "relative_intensity": null, "raman_active": true, "kinetic_energy": "O 94%", "motion": "stretches Sn–O"}, {"frequency_cm-1": 544, "symmetry": "B2u (∥ b)", "relative_intensity": 100, "raman_active": false, "kinetic_energy": "O 89%", "motion": "stretches Sn–O"}, {"frequency_cm-1": 544, "symmetry": "B3g", "relative_intensity": null, "raman_active": true, "kinetic_energy": "O 94%", "motion": "stretches Sn–O"}, {"frequency_cm-1": 544, "symmetry": "B2g", "relative_intensity": null, "raman_active": true, "kinetic_energy": "O 99%", "motion": "stretches Sn–O"}, {"frequency_cm-1": 560, "symmetry": "B3u (∥ a)", "relative_intensity": 0, "raman_active": false, "kinetic_energy": "O 94%", "motion": "stretches Sn–O"}, {"frequency_cm-1": 561, "symmetry": "B1g", "relative_intensity": null, "raman_active": true, "kinetic_energy": "O 95%", "motion": "stretches Sn–O"}, {"frequency_cm-1": 562, "symmetry": "Au", "relative_intensity": null, "raman_active": false, "kinetic_energy": "O 94%", "motion": "stretches Sn–O"}, {"frequency_cm-1": 568, "symmetry": "B1u (∥ c)", "relative_intensity": 38, "raman_active": false, "kinetic_energy": "O 93%", "motion": "stretches Sn–O"}, {"frequency_cm-1": 600, "symmetry": "B1g", "relative_intensity": null, "raman_active": true, "kinetic_energy": "O 95%", "motion": "stretches Sn–O"}, {"frequency_cm-1": 601, "symmetry": "B3u (∥ a)", "relative_intensity": 92, "raman_active": false, "kinetic_energy": "O 93%", "motion": "stretches Sn–O"}, {"frequency_cm-1": 609, "symmetry": "Au", "relative_intensity": null, "raman_active": false, "kinetic_energy": "O 94%", "motion": "stretches Sn–O"}, {"frequency_cm-1": 625, "symmetry": "B3u (∥ a)", "relative_intensity": 0, "raman_active": false, "kinetic_energy": "O 98%", "motion": "stretches Sn–O"}, {"frequency_cm-1": 626, "symmetry": "B2g", "relative_intensity": null, "raman_active": true, "kinetic_energy": "O 97%", "motion": "stretches Sn–O"}, {"frequency_cm-1": 629, "symmetry": "B3g", "relative_intensity": null, "raman_active": true, "kinetic_energy": "O 98%", "motion": "stretches Sn–O"}, {"frequency_cm-1": 634, "symmetry": "Ag", "relative_intensity": null, "raman_active": true, "kinetic_energy": "O 97%", "motion": "stretches Sn–O"}, {"frequency_cm-1": 640, "symmetry": "B2u (∥ b)", "relative_intensity": 1, "raman_active": false, "kinetic_energy": "O 100%", "motion": "stretches Sn–O"}, {"frequency_cm-1": 643, "symmetry": "Au", "relative_intensity": null, "raman_active": false, "kinetic_energy": "O 99%", "motion": "stretches Sn–O"}, {"frequency_cm-1": 648, "symmetry": "B1u (∥ c)", "relative_intensity": 0, "raman_active": false, "kinetic_energy": "O 95%", "motion": "stretches Sn–O"}, {"frequency_cm-1": 666, "symmetry": "Ag", "relative_intensity": null, "raman_active": true, "kinetic_energy": "O 94%", "motion": "stretches Sn–O"}, {"frequency_cm-1": 669, "symmetry": "B2u (∥ b)", "relative_intensity": 1, "raman_active": false, "kinetic_energy": "O 95%", "motion": "stretches Sn–O"}, {"frequency_cm-1": 677, "symmetry": "B1u (∥ c)", "relative_intensity": 0, "raman_active": false, "kinetic_energy": "O 95%", "motion": "stretches Sn–O"}, {"frequency_cm-1": 688, "symmetry": "B3g", "relative_intensity": null, "raman_active": true, "kinetic_energy": "O 90%", "motion": "stretches Sn–O"}, {"frequency_cm-1": 693, "symmetry": "Ag", "relative_intensity": null, "raman_active": true, "kinetic_energy": "O 97%", "motion": "stretches Sn–O"}, {"frequency_cm-1": 695, "symmetry": "B2u (∥ b)", "relative_intensity": 3, "raman_active": false, "kinetic_energy": "O 87%", "motion": "stretches Sn–O"}, {"frequency_cm-1": 696, "symmetry": "B3g", "relative_intensity": null, "raman_active": true, "kinetic_energy": "O 92%", "motion": "stretches Sn–O"}, {"frequency_cm-1": 704, "symmetry": "B1g", "relative_intensity": null, "raman_active": true, "kinetic_energy": "O 96%", "motion": "stretches Sn–O"}, {"frequency_cm-1": 721, "symmetry": "B2g", "relative_intensity": null, "raman_active": true, "kinetic_energy": "O 98%", "motion": "stretches Sn–O"}, {"frequency_cm-1": 725, "symmetry": "B3u (∥ a)", "relative_intensity": 0, "raman_active": false, "kinetic_energy": "O 98%", "motion": "stretches Sn–O"}, {"frequency_cm-1": 743, "symmetry": "Au", "relative_intensity": null, "raman_active": false, "kinetic_energy": "O 99%", "motion": "stretches Sn–O"}, {"frequency_cm-1": 752, "symmetry": "B1g", "relative_intensity": null, "raman_active": true, "kinetic_energy": "O 99%", "motion": "stretches Sn–O"}, {"frequency_cm-1": 757, "symmetry": "B2g", "relative_intensity": null, "raman_active": true, "kinetic_energy": "O 100%", "motion": "stretches Sn–O"}]}, "structure": {"cell": {"a": 4.721, "b": 5.758, "c": 15.903}, "sites": [["Sn", "4c", 0, 0.0297, 0.25], ["Sn", "8d", 0.0028, 0.3476, 0.084], ["O", "8d", 0.2082, 0.3745, 0.5294], ["O", "8d", 0.2128, 0.0719, 0.3622], ["O", "8d", 0.2271, 0.3035, 0.1949]], "relaxed_in": "r²SCAN", "starting_structure": "a calculated one from the Materials Project"}, "ground_state": {"method": "r²SCAN", "program": "dft", "energy_above_hull_meV_per_atom": 11, "magnetic_order": "none"}, "notes_on_the_results": {"notes": ["The second strongest line, at 601 cm⁻¹, is 92% as strong as the strongest, so a small error could make them change places.", "The Born charges, as means over directions and each element's atoms, are 4.28 for Sn and −2.14 for O. A line's dipole needn't follow from the mean Born charges, since their principal values run from −2.84 to −1.36 for O.", "The remaining notes are on the crystal's structure and ground state.", "The crystal lies 11 meV per atom above another structure of this formula, one from the Materials Project in space group P4_2/mnm."]}, "run_times": {"this_property": ["r²SCAN DFPT Γ-point phonons, permittivity and Born charges with their ground state (36 atoms, 40 k-points, further k-points of its own for the field's response): 5.1 min on 16 vCPUs (AMD EPYC)."]}}